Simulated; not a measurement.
{"formula": "LaTaO4", "space_group": "Cmc2_1", "property": "point defect", "of": {"defect": "interstitial La"}, "method": {"name": "HSE06 supercell at one k-point, with the atoms relaxed from where r²SCAN left them after a search in PBEsol, and corrected for its size, with r²SCAN's changes of energy in a larger supercell of 120 atoms", "program": "VASP 6.6.1, with our DFT code for the band gap and the permittivities, and pydefect 0.10.1 for the correction", "known_error": "This sort of defect wasn't checked systematically, but donors' levels deeper than 0.1 eV were 0.3 eV from measured ones on average, and anion vacancies' 0.5 eV; those tests had no larger supercell and no relaxation in the hybrid."}, "notes": ["Charges from +3 to +1 were calculated, in a supercell of 60 atoms whose images lie 9.5 Å apart. There, at one mean-value k-point, away from Γ, VASP relaxed 22 defect structures with PBEsol, and then, with r²SCAN, the best at each charge that the defect held. A relaxation stops, often at its first step in the second functional, once it is predicted to gain under 4 meV more in the first or 8 meV in the second, and that gain is counted. One that runs out of steps may have up to 50 meV left. The size correction (after Kumagai and Oba) uses a static permittivity of 27 to 67 by axis.", "Each charge's spin was chosen in PBEsol, at a k-point that splits degenerate levels, so a higher one may be the true one. Only its likeliest places were calculated, so a lower one may have been missed. Only the nearest neighbours are listed, so longer bonds may be left out.", "In such a compound of Ta, HSE06's gap may be too wide as well as too narrow, and the levels' depths err with it.", "The remaining notes are on the crystal's structure and ground state.", "In a wide-gap oxide of Ti, V, Nb, Ta, Mo or W, the gap in r²SCAN is typically 0 to 15% below the measured edge of absorption, by our tests."], "caution": "Some of these results are doubtful; see the notes after them.", "values": {"host_band_gap_eV": 4.96, "stable_charges": null, "transition_levels": [{"charges": "+3/+2", "above_valence_band_eV": 4.52, "below_conduction_band_eV": 0.44}, {"charges": "+2/+1", "above_valence_band_eV": null, "below_conduction_band_eV": null}, {"charges": "+1/0", "above_valence_band_eV": null, "below_conduction_band_eV": null}], "capture_of_a_carrier": {"charge_before": 2, "captures": "hole", "zero_phonon_line_eV": 4.52, "relaxation_energy_eV": 0.91, "mean_phonon_energy_meV": 71, "huang_rhys_factor": 12.8, "classical_barrier_to_nonradiative_capture_eV": 3.61, "emission_peak_if_radiative_eV": 3.62, "emission_width_at_300_K_eV": 0.64}}, "structure": {"cell": {"a": 3.952, "b": 14.707, "c": 5.649}, "sites": [["La", "4a", 0, 0.1712, 0], ["Ta", "4a", 0, 0.4148, 0.0473], ["O", "4a", 0, 0.0865, 0.5801], ["O", "4a", 0, 0.301, 0.2536], ["O", "4a", 0, 0.3367, 0.7804], ["O", "4a", 0, 0.4692, 0.3901]], "relaxed_in": "r²SCAN", "starting_structure": "a measured one from the Crystallography Open Database"}, "ground_state": {"method": "r²SCAN", "program": "our DFT code", "energy_above_hull_meV_per_atom": 0, "magnetic_order": "none"}, "notes_on_the_results": {"notes": ["The perfect crystal gains by a distortion that a defect or a carrier set off in another calculation, so it is probably unstable at 0 K, and these numbers are for the undistorted form.", "VASP then relaxed the perfect cell and four of the defect's structures in HSE06, on the same lattice. The perfect cell's atoms moved by up to 0.02 Å, which gained 0.05 eV, and the defect's structures were given the same moves beforehand. The valence-band top is the perfect cell's highest level, moved by r²SCAN's step from its k-point to the true top. The gap of 4.96 eV is HSE06's by our DFT code on r²SCAN's structure, plus the 0.05 eV by which relaxing widened it at the cell's k-point. These values leave out spin–orbit coupling, which narrows the ground state's gap by 0.05 eV.", "With r²SCAN, VASP also relaxed the states that are stable or nearly so in a larger supercell, of 120 atoms whose images lie 12.3 Å apart, and corrected them likewise. That changed their energies by −0.17 eV at +3 and −0.26 eV at +2. HSE06 wasn't run in that cell, and its energies at those charges are given the same changes.", "As the Fermi level rises through the gap, the defect's charge seems to go from +3 to +2, then +1, then 0. (+3/+2) lies 4.52 eV above the valence-band top and 0.44 eV below the conduction-band bottom. (+2/+1) isn't settled: at a charge of +1, a further electron may well be held like the one before it, but this method can't show by how much. (+1/0) isn't settled: at a charge of +1, a further electron may well be held like the one before it, but this method can't show by how much. It isn't known whether the defect can turn negative.", "Counting from the valence-band top, the study from r²SCAN's energies, in HSE06's gap of 4.91 eV on r²SCAN's structure, has (+3/+2) at 4.25 eV; (+2/+1) not settled; (+1/0) not settled. That study's energy at a charge of +2 isn't plain r²SCAN's, whose self-interaction tends to spread a carrier. The trapped electron's energy is taken from its orbital, as calculated in the same structure without that carrier. Not all of that study's levels are settled.", "At a charge of +3, it has 9 O at 2.28 to 2.74 Å, and one La atom has moved 1.0 Å away from it. At a charge of +2, with one unpaired electron and 50% of the atoms' spin on one Ta, it has 9 O at 2.29 to 2.74 Å, and one La atom has moved 1.0 Å away from it.", "The defect's own relaxation in HSE06 gained 0.03 eV at +3 and 0.03 eV at +2. With self-interaction taken out, the study in r²SCAN traps an electron 0.66 eV from the conduction-band bottom, at a charge of +2. Methods can differ by half an eV or more on such a carrier, even on one structure.", "At a charge of +2 the defect can capture a hole from the valence-band top, which frees 4.52 eV. The atoms then move, by 2.8 amu^½ Å in mass-weighted distance, and give 0.91 eV to phonons, so the emission peaks at 3.62 eV. Of that relaxation, 0.42 eV is the correction for the cell's size, mostly for the ions' polarisation beyond it. The motion and its forces are only those within the cell. By the forces that set off that motion, the phonons' mean energy is 71 meV, and so the Huang–Rhys factor is 13. That makes the band 0.60 eV wide at half its height in the cold, and 0.64 eV at 300 K. The two states' parabolas cross 3.6 eV up, which is the classical barrier to capture without light. Any error in HSE06's gap passes into these energies. Stiff modes rule the phonons' mean energy, so the Huang–Rhys factor is a lower bound. In our one test, HSE06 put the emission of C in GaN 0.6 eV too low.", "At a charge of +3 at least one starting structure didn't settle, or rearranged the whole cell, and is left out. Where La has a partly filled d or f shell, its levels are less sure, since its starting structures and spins are r²SCAN's, and a hybrid too can misplace such a shell.", "These further numbers aren't settled. A state at a charge of +1 isn't counted, since a carrier is held only weakly or loosely, and a distortion that wasn't calculated might trap it. If it is counted, then by HSE06's own states, at +3, +2 and +1, (+2/+1) lies 0.23 eV inside the conduction band, and the uncounted state at a charge of +1 misses being stable by 0.23 eV. The energy of so spread an electron depends on the cell. At its one k-point, the perfect crystal's lowest empty level lies 0.12 eV above the conduction-band bottom, and the electron gains up to 0.16 eV by exchange with itself.", "Another form of this crystal is 5 meV per atom lower, so this one may be unstable to a distortion that this supercell can't hold."]}, "run_times": {"this_property": ["Our DFT code, HSE06 single point with band energies (12 atoms, 36 k-points, bands at 6 k-points): 65 s on 16 vCPUs (AMD EPYC).", "Our DFT code, r²SCAN single point with band energies (12 atoms, 135 k-points, bands at 4 k-points): 10 s on 4 vCPUs (AMD EPYC).", "Our DFT code, r²SCAN DFPT Γ-point phonons, permittivity and Born charges with their ground state (12 atoms, 48 k-points, further k-points of its own for the field's response): 23 s on 16 vCPUs (AMD EPYC).", "pydefect, finite-size charge corrections, 42 runs: 2 to 6 s each on 4 vCPUs, summing to 1.9 min.", "Its runs, timed or not, include those on the perfect crystal, and the semilocal search for the defect's structures."]}}